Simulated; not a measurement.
{"material": "amorphous Ti₀.₇Si₀.₃O₂ on monolayer MoS₂", "family": "amorphous insulators on monolayer channels", "design": {"channel": "MoS2", "host": "Ti", "guest": "Si", "share": 0.3, "nitrogen": 0}, "what": "one cell of amorphous Ti₀.₇Si₀.₃O₂", "formula": "Ti25O72Si11", "method": "Quenched from the melt with the learned potential PET-MAD, which also gave the vibrations, and relaxed with its cell in r²SCAN (our DFT code). The gap with vibrations is from one snapshot, so its difference from the gap at rest is noisy. A gap is at Γ. It passes over one filled level for every 20 anions, and up to as many empty ones that are spread over fewer than ten atoms. The number of empty levels that are passed over is 1 in r²SCAN, 1 in HSE06, and in dielectric-dependent PBE0 1 at rest and 4 in the snapshot. So those four gaps may not all end on the same level. With 1 empty level passed over in each, and the same filled ones, the gaps would be 3.51, 4.72, 6.02 and 5.64 eV. Our DFT code is version 0.2.0, and VASP is version 6.6.1, in our patched build r10. PET-MAD gives forces in two ways, as the gradient of its energy and by a quicker direct prediction, which needn't agree with it. This cell was quenched with the gradient, and the glasses in the method's own check against measurements with the direct forces. The optical permittivity is from r²SCAN in VASP.", "check_against_measurements": {"summary": "This method failed its check, against 20 barriers for holes by photoemission on MoS₂ and WS₂ of one or more layers. A change of insulator was 1.31 eV off (root mean square), where 0.5 was allowed and predicting no change gives 1.28. The values were 1.0 eV off, and the worst, one each of TiO₂ and ZnO, 2.5 eV. Three changes of channel on silica were 0.95 eV off, against 0.57. Six conduction edges by internal photoemission were from 0.4 eV too low to 1.4 eV too high. These figures are from before hydrogen was tethered to the anions in the melt. The channel's gap, which the barrier for electrons subtracts, is unchecked, as are the density, the permittivity and the bonds.", "properties": {}}, "caveats": ["By our own rule, a cell is partly crystallised if its cations' strongest Bragg peak is over half a perfect crystal's. Glassy ones have 0.15 to 0.4 of it, and some lie between.", "The hybrid's gaps of these glasses can miss those of real films by about 2 eV either way. Silica's is 9.9 eV against a measured 8.9 (Afanas'ev and Stesmans, 2000)."], "quench_ps": 13.8, "partly_crystallised": false, "density_g_cm3": 2.531, "optical_permittivity_zz": 3.286, "gap_ev": {"r2scan": 3.508, "hse06": 4.72, "dielectric_dependent_pbe0": 6.022, "dielectric_dependent_pbe0_with_vibrations": 5.824}, "cations": {"Si": {"anions_around": 4.0, "median_bond_angstrom": 1.623}, "Ti": {"anions_around": 4.72, "median_bond_angstrom": 1.856}}, "largest_force_left_ev_angstrom": 0.035, "structure_from_learned_potential": {"lattice_angstrom": [[12.052, 0.0, 0.0], [0.0, 12.052, 0.0], [0.0, 0.0, 12.052]], "sites_fractional": [["Si", 0.3338, 0.0614, 0.0423], ["O", 0.329, 0.6264, 0.8266], ["O", 0.4661, 0.8553, 0.9445], ["Si", 0.9087, 0.1559, 0.5062], ["O", 0.5764, 0.2963, 0.4095], ["O", 0.0567, 0.7218, 0.3766], ["O", 0.0898, 0.8671, 0.0771], ["Ti", 0.6549, 0.6791, 0.1749], ["O", 0.8632, 0.9533, 0.0567], ["O", 0.9019, 0.7997, 0.9067], ["O", 0.472, 0.5072, 0.3898], ["O", 0.2998, 0.3855, 0.2801], ["O", 0.6045, 0.4944, 0.5612], ["O", 0.28, 0.4143, 0.8501], ["Ti", 0.5283, 0.1822, 0.3163], ["Si", 0.2571, 0.7269, 0.7719], ["Ti", 0.0963, 0.5773, 0.3818], ["O", 0.486, 0.3404, 0.6569], ["Si", 0.2989, 0.5316, 0.9171], ["Ti", 0.0287, 0.3897, 0.5982], ["O", 0.8875, 0.1599, 0.9686], ["Si", 0.8653, 0.4899, 0.7996], ["Ti", 0.1547, 0.9779, 0.1629], ["O", 0.7243, 0.2914, 0.0501], ["O", 0.4326, 0.0421, 0.758], ["O", 0.1663, 0.0446, 0.6906], ["O", 0.2903, 0.7327, 0.0742], ["Ti", 0.0259, 0.5264, 0.9768], ["O", 0.0186, 0.6702, 0.0541], ["O", 0.5882, 0.1607, 0.6015], ["O", 0.673, 0.7094, 0.5368], ["O", 0.6853, 0.0769, 0.9997], ["Ti", 0.2562, 0.2533, 0.2265], ["Ti", 0.4152, 0.8175, 0.0776], ["O", 0.0321, 0.0564, 0.1935], ["Ti", 0.9066, 0.8084, 0.0548], ["O", 0.3214, 0.3105, 0.4967], ["O", 0.1702, 0.2132, 0.854], ["O", 0.6259, 0.5632, 0.0868], ["Ti", 0.5771, 0.6146, 0.4587], ["Si", 0.8833, 0.8817, 0.8006], ["O", 0.3397, 0.2229, 0.7287], ["Si", 0.8121, 0.0472, 0.9706], ["Ti", 0.6007, 0.3264, 0.5547], ["Ti", 0.0468, 0.3674, 0.1847], ["Ti", 0.6858, 0.8233, 0.6297], ["O", 0.0006, 0.9182, 0.7457], ["Ti", 0.1534, 0.7365, 0.0111], ["O", 0.7041, 0.346, 0.6658], ["O", 0.17, 0.3369, 0.1148], ["Ti", 0.2591, 0.1056, 0.791], ["Ti", 0.4988, 0.1856, 0.7361], ["Ti", 0.6434, 0.4745, 0.7154], ["O", 0.057, 0.4942, 0.2673], ["Ti", 0.3277, 0.3586, 0.6318], ["O", 0.8275, 0.3887, 0.8778], ["O", 0.3327, 0.501, 0.5789], ["O", 0.9353, 0.2544, 0.1974], ["O", 0.0526, 0.4996, 0.5025], ["O", 0.449, 0.1212, 0.0327], ["O", 0.6413, 0.6414, 0.3206], ["O", 0.8187, 0.99, 0.8471], ["O", 0.9536, 0.4279, 0.0726], ["O", 0.1644, 0.7639, 0.8629], ["O", 0.0665, 0.4037, 0.8868], ["O", 0.9615, 0.0806, 0.6036], ["O", 0.5204, 0.3371, 0.0362], ["O", 0.2484, 0.5782, 0.4039], ["O", 0.1594, 0.3558, 0.6854], ["O", 0.181, 0.5692, 0.9753], ["Ti", 0.8551, 0.3041, 0.0047], ["O", 0.337, 0.8312, 0.7464], ["O", 0.5733, 0.8342, 0.7296], ["O", 0.2815, 0.0292, 0.9218], ["O", 0.5884, 0.0705, 0.4025], ["O", 0.5673, 0.4798, 0.8448], ["O", 0.5966, 0.1792, 0.1897], ["O", 0.9365, 0.5782, 0.8717], ["O", 0.5661, 0.2085, 0.8554], ["O", 0.3784, 0.1807, 0.2814], ["O", 0.4556, 0.688, 0.521], ["O", 0.2666, 0.7902, 0.4617], ["O", 0.2342, 0.1188, 0.117], ["O", 0.7625, 0.5578, 0.746], ["O", 0.9392, 0.4456, 0.696], ["O", 0.6839, 0.9578, 0.562], ["Si", 0.0521, 0.9889, 0.6444], ["Ti", 0.5387, 0.4735, 0.995], ["O", 0.3337, 0.9451, 0.1163], ["O", 0.3965, 0.5268, 0.0057], ["O", 0.1763, 0.9277, 0.2985], ["O", 0.5343, 0.7711, 0.1547], ["Ti", 0.3112, 0.6613, 0.5327], ["O", 0.2164, 0.6844, 0.6521], ["Ti", 0.589, 0.1934, 0.0343], ["Si", 0.1661, 0.3432, 0.8258], ["Ti", 0.4589, 0.8973, 0.7989], ["Si", 0.6589, 0.0793, 0.5157], ["O", 0.0784, 0.915, 0.536], ["O", 0.8141, 0.8171, 0.7065], ["O", 0.1153, 0.2376, 0.2964], ["O", 0.7749, 0.1496, 0.5043], ["Si", 0.0022, 0.1617, 0.2692], ["O", 0.9548, 0.2807, 0.5267], ["O", 0.7911, 0.7412, 0.1245], ["Ti", 0.139, 0.8437, 0.4192], ["Ti", 0.3446, 0.4473, 0.4106], ["O", 0.9495, 0.1175, 0.3834]]}, "structure_after_r2scan": {"lattice_angstrom": [[12.005, -0.026, 0.007], [-0.026, 12.168, 0.063], [0.007, 0.063, 11.936]], "sites_fractional": [["Si", 0.3323, 0.0581, 0.0444], ["O", 0.3328, 0.6316, 0.8273], ["O", 0.4553, 0.8527, 0.9448], ["Si", 0.909, 0.1567, 0.5023], ["O", 0.5824, 0.2969, 0.4076], ["O", 0.0569, 0.7212, 0.3773], ["O", 0.084, 0.8638, 0.0801], ["Ti", 0.6543, 0.677, 0.1763], ["O", 0.8593, 0.9514, 0.0594], ["O", 0.9023, 0.8006, 0.9096], ["O", 0.4747, 0.5079, 0.3876], ["O", 0.2986, 0.3851, 0.2774], ["O", 0.6076, 0.4922, 0.5619], ["O", 0.2848, 0.4187, 0.8471], ["Ti", 0.5306, 0.1832, 0.3167], ["Si", 0.2565, 0.728, 0.7709], ["Ti", 0.0979, 0.5783, 0.3767], ["O", 0.4885, 0.3409, 0.656], ["Si", 0.302, 0.5342, 0.9161], ["Ti", 0.0311, 0.3881, 0.5957], ["O", 0.8866, 0.1577, 0.9714], ["Si", 0.8687, 0.4877, 0.7982], ["Ti", 0.15, 0.977, 0.1617], ["O", 0.7215, 0.2936, 0.0469], ["O", 0.4298, 0.0454, 0.7618], ["O", 0.1633, 0.0511, 0.6905], ["O", 0.2859, 0.7297, 0.0835], ["Ti", 0.0277, 0.5269, 0.9732], ["O", 0.0183, 0.6669, 0.0544], ["O", 0.589, 0.1619, 0.6038], ["O", 0.6699, 0.7112, 0.5426], ["O", 0.6832, 0.0775, 0.0005], ["Ti", 0.2596, 0.2543, 0.2215], ["Ti", 0.4102, 0.8142, 0.082], ["O", 0.0286, 0.0592, 0.1856], ["Ti", 0.9066, 0.8095, 0.0587], ["O", 0.3274, 0.3117, 0.4918], ["O", 0.176, 0.2178, 0.859], ["O", 0.6264, 0.5583, 0.0935], ["Ti", 0.5787, 0.6151, 0.4624], ["Si", 0.8818, 0.8831, 0.8033], ["O", 0.3399, 0.2238, 0.7257], ["Si", 0.8101, 0.0461, 0.9727], ["Ti", 0.6047, 0.3285, 0.5531], ["Ti", 0.0509, 0.3682, 0.1806], ["Ti", 0.6837, 0.8271, 0.6322], ["O", 0.999, 0.9214, 0.7482], ["Ti", 0.151, 0.7351, 0.0129], ["O", 0.7067, 0.3448, 0.6689], ["O", 0.1731, 0.3381, 0.1079], ["Ti", 0.2576, 0.1084, 0.7928], ["Ti", 0.4973, 0.1867, 0.7366], ["Ti", 0.6433, 0.4693, 0.7201], ["O", 0.0636, 0.4955, 0.2602], ["Ti", 0.3296, 0.3586, 0.628], ["O", 0.836, 0.3861, 0.8783], ["O", 0.33, 0.4997, 0.5747], ["O", 0.9337, 0.2561, 0.1886], ["O", 0.0595, 0.4962, 0.4982], ["O", 0.4488, 0.116, 0.0348], ["O", 0.6451, 0.6428, 0.325], ["O", 0.816, 0.9898, 0.8485], ["O", 0.9556, 0.428, 0.0698], ["O", 0.1644, 0.7641, 0.8635], ["O", 0.0702, 0.4064, 0.8834], ["O", 0.9596, 0.0776, 0.5984], ["O", 0.5125, 0.3329, 0.0495], ["O", 0.25, 0.5808, 0.3973], ["O", 0.1619, 0.3544, 0.6835], ["O", 0.1832, 0.5701, 0.9741], ["Ti", 0.8566, 0.3004, 0.0085], ["O", 0.3326, 0.8345, 0.741], ["O", 0.5701, 0.8393, 0.7322], ["O", 0.2771, 0.0283, 0.9234], ["O", 0.5858, 0.0712, 0.4051], ["O", 0.5689, 0.4697, 0.8524], ["O", 0.6018, 0.1758, 0.1911], ["O", 0.9411, 0.5793, 0.8643], ["O", 0.5622, 0.2132, 0.8585], ["O", 0.3805, 0.1829, 0.28], ["O", 0.4546, 0.6848, 0.5237], ["O", 0.2681, 0.7896, 0.4576], ["O", 0.2336, 0.117, 0.1188], ["O", 0.7615, 0.5533, 0.7491], ["O", 0.9387, 0.4454, 0.6902], ["O", 0.6868, 0.962, 0.5648], ["Si", 0.0512, 0.9904, 0.6449], ["Ti", 0.5385, 0.4669, 0.0036], ["O", 0.3292, 0.9421, 0.1187], ["O", 0.3985, 0.5264, 0.0072], ["O", 0.1693, 0.9318, 0.3007], ["O", 0.5323, 0.7669, 0.1553], ["Ti", 0.3094, 0.6605, 0.5306], ["O", 0.2149, 0.6816, 0.652], ["Ti", 0.587, 0.1932, 0.0346], ["Si", 0.1709, 0.346, 0.8252], ["Ti", 0.4528, 0.8996, 0.7992], ["Si", 0.6593, 0.0822, 0.5174], ["O", 0.0814, 0.9122, 0.541], ["O", 0.8113, 0.8177, 0.7104], ["O", 0.1142, 0.2382, 0.2891], ["O", 0.7743, 0.1541, 0.5022], ["Si", 0.0003, 0.1635, 0.2614], ["O", 0.9588, 0.2789, 0.5241], ["O", 0.7909, 0.7389, 0.1281], ["Ti", 0.1378, 0.8423, 0.4211], ["Ti", 0.3455, 0.4504, 0.4061], ["O", 0.9471, 0.1206, 0.3773]]}, "run_times": ["r²SCAN and HSE06 on the channel in our DFT code, 2 runs (3 to 12 atoms): 8 to 30 s each on 16 vCPUs (AMD EPYC, Intel Xeon).", "melt and quench of the film with PET-MAD, 16 runs (132 atoms): 2,001 to 2,601 s each on 4 vCPUs (AMD EPYC).", "relaxation of the sheet on the film with PET-MAD and D3, 16 runs (168 atoms): 571 to 911 s each on 4 vCPUs (AMD EPYC).", "r²SCAN+rVV10 relaxation of the stack in our DFT code, 16 runs (168 atoms): 74 to 304 s each on 16 vCPUs (AMD EPYC, Intel Xeon).", "melt, quench and vibrations of the glass with PET-MAD, on its energy's gradient, 6 runs (108 atoms): 2,874 to 3,163 s each on 4 vCPUs (Intel Xeon).", "r²SCAN relaxation of the glass in our DFT code, 6 runs (108 atoms): 190 to 304 s each on 16 vCPUs (AMD EPYC).", "levels of the glass in our DFT code, once with HSE06 and twice with dielectric-dependent PBE0, 6 runs (108 atoms): 334 to 1,108 s each on 16 vCPUs (AMD EPYC, Intel Xeon)."]}